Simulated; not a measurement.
{"formula": "LaMg2Ag2In2", "space_group": "R-3m", "property": "relaxed structure and formation energy", "method": {"name": "r²SCAN", "program": "dft", "known_error": "On alloys and other crystals with few anions or none in our tests, it missed measured formation enthalpies by 0.05 eV per atom and volumes by 1.5% on average. Its competing phases and elements may have used any of our builds. Put on one zero, their energies agreed within 0.13 meV per atom in nine of ten, but about one magnetic run in fifty ended in another state."}, "notes": ["A learned potential took the relaxation's first steps, and DFT finished it. No distortion of lower symmetry was looked for, except any that an order of spins or orbitals brings, so the crystal may be unstable against one.", "The hull is built from a list of measured and predicted phases of these elements, in the same method. Most of those were relaxed by a learned potential and then loosely by DFT, which in a few left the potential's cell as it was.", "In our tests the cohesive energies of 22 transition metals missed by 0.4 eV per atom on average, and a compound carries its elements' errors in proportion.", "The states at the Fermi level are averaged over about 0.1 eV.", "The formation energy is relative to double hcp La, hcp Mg, fcc Ag and tetragonal In.", "Our list of phases has no other structure of this formula, so none was compared."], "structure": {"cell": {"a": 4.694, "c": 25.881}, "sites": [["La", "3a", 0, 0, 0], ["Mg", "6c", 0, 0, 0.1384], ["Ag", "6c", 0, 0, 0.4402], ["In", "6c", 0, 0, 0.2572]], "relaxed_in": "r²SCAN", "before_relaxation": {"source": "a calculated one from the Alexandria database", "space_group": "R-3m", "cell": {"a": 4.731, "c": 25.792}, "sites": [["La", "3a", 0, 0, 0], ["Mg", "6c", 0, 0, 0.1382], ["Ag", "6c", 0, 0, 0.4398], ["In", "6c", 0, 0, 0.2591]]}}, "values": {"formation_energy_eV_per_atom": -0.336, "energy_above_hull_meV_per_atom": 72, "cohesive_energy_eV_per_atom": 2.89, "band_gap_eV": 0.0, "states_at_fermi_level_per_eV_per_atom": 0.49, "unenhanced_sommerfeld_coefficient_mJ_per_K2_per_mol_of_atoms": 1.15, "density_g_per_cm3": 6.38, "volume_Å3_per_atom": 23.52, "magnetic_order": "none", "dimensions_of_bonding": 3, "is_polar": false, "nearest_neighbours_Å": {"Ag–In": 2.82, "Mg–Ag": 2.83, "La–In": 3.35}, "neighbours": {"La": "6 In at 3.35 Å, 2 Mg at 3.58 Å and 6 Ag at 3.87 Å", "Mg": "3 Ag at 2.83 Å, 4 In (1 at 3.08 and 3 at 3.15 Å), 3 Mg at 3.08 Å and 1 La at 3.58 Å [3 more Ag at 3.54 Å]", "Ag": "3 In at 2.82 Å, 3 Mg at 2.83 Å, 1 Ag at 3.10 Å and 3 La at 3.87 Å [3 more Mg at 3.54 Å]", "In": "3 Ag at 2.82 Å, 4 Mg (1 at 3.08 and 3 at 3.15 Å) and 3 La at 3.35 Å"}, "lowest_mixture_of_other_formulas": [{"formula": "MgAg", "space_group": "Pm-3m", "share_of_atoms": 0.571, "formation_energy_eV_per_atom": -0.211, "structure_is_from": "the Materials Project"}, {"formula": "LaIn2", "space_group": "Imma", "share_of_atoms": 0.429, "formation_energy_eV_per_atom": -0.67, "structure_is_from": "the Materials Project"}], "energy_above_that_mixture_meV_per_atom": 72}, "notes_on_the_results": {"notes": ["No lower state came from starting with parallel or opposed spins."]}, "run_times": {"relaxation_and_ground_state": ["The learned potential PET-MAD, first guess at the structure, which DFT may not use (7 atoms): 12 s on 4 vCPUs (AMD EPYC).", "r²SCAN single point, 8 runs: from 6 s (7 atoms, 242 k-points, spin-polarised, light settings) to 25 s (14 atoms, 121 k-points, spin-polarised, light settings) on 4 vCPUs, summing to 1.9 min.", "r²SCAN single point, 2 runs (14 atoms, 128 k-points, spin-polarised, light settings): 18 to 19 s each on 16 vCPUs (Intel Xeon).", "r²SCAN relaxation (7 atoms, 256 k-points, 5 steps): 26 s on 4 vCPUs (Intel Xeon).", "r²SCAN single point with band energies (7 atoms, 338 k-points, bands at 154 k-points): 33 s on 4 vCPUs (Intel Xeon).", "Together these used 22 vCPU-minutes."]}}